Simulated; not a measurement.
{"material": "Mg₂Au on InP(001)", "family": "metallic compounds on III–V and II–VI semiconductors", "design": {"semiconductor": "InP", "face": "(001)", "contact": "Mg2Au"}, "name": "Mg₂Au on InP(001)", "semiconductor": "InP", "semiconductor_face": "(001)", "contact": "Mg2Au", "contact_structure": "relaxed from COD 1510233", "contact_space_group": "Pnma", "spin": "none, so any magnetic order is left out", "terminating_element": null, "segregated_element": null, "method": "Periodic cells of alternating semiconductor and contact, each with two interfaces and its own orientation of the contact, which takes the strain. The learned potential PET-MAD chose each cell's endings and arrangement. Our DFT code then relaxed all but the semiconductor's middle in r²SCAN (PAW, 480 eV). A barrier joins r²SCAN's Fermi level to the bulk's HSE06 band edges through the electrostatic potential in that middle, with spin–orbit coupling in the valence edge. It and the interface energy are means of the cell's two interfaces. The interface energy is against the bulk semiconductor and the strained contact, whose strain energy is the learned potential's, at the chemical potentials given, which are in the middle of any range that is left free, and against the pure element for any added atoms. That with no reservoir has each cell at the potentials that favour it least, of those that the two crystals allow. A relaxation has settled once its forces are under 0.12 eV/Å and the next step promises under 0.03 eV, or once they are under 0.35 eV/Å and two steps have gained under 0.03 eV.", "check_against_measurements": {"summary": "This method failed its comparison with measurements on such contacts. Against 47 published barriers of cleanly laid contacts on III–V crystals, nearly all pure metals and two on an antimony-covered face, it was 0.30 eV off (root mean square), and 0.19 eV too low on average. The difference between two contacts on one crystal was 0.22 eV off, which is worse than the 0.17 eV of predicting none, though the difference between two semiconductors under one metal did beat that. These compounds, the ordered alloys and interface energies are unchecked. So these values are this method's, and aren't known to be a real contact's.", "properties": {}}, "notes": ["every interface is clean and at 0 K; the search lets the outer 3 to 4 Å of each crystal mix, which for a reactive metal can take up most or all of the contact, as that may be only 11 Å thick", "the search is short and can miss the lowest arrangement, and the barriers have no image lowering or band bending", "the k-mesh is shifted to leave out the zone's centre, so states at a band's very edge aren't sampled; a negative barrier means that the Fermi level lies in the band, and its size is rough", "VASP supplied the band edges' small steps from the k-mesh to the true extrema, and the spin–orbit shift"], "caution": "Some of these results are doubtful; see the notes after them.", "electron_barrier_eV": 0.24, "hole_barrier_eV": 1.1, "hse06_band_gap_eV": 1.34, "interface_energy_J_per_m2": 0.34, "interface_energy_with_no_reservoir_J_per_m2": 0.73, "values_are": "means over the cells", "cells_without_a_result": 0, "barrier_standard_error_eV": 0.1, "barrier_standard_error_is": "from the difference between a cell's two interfaces", "chemical_potentials_against_the_elements_eV": {"In": -0.38, "P": -0.38, "Mg": -0.39, "Au": -0.78}, "cells": [{"contact_face": "(100)", "contact_strains_percent": [-0.5, -6.4], "area_angstrom2": 69.7, "formula": "Au16In32Mg40P36", "electron_barrier_eV": 0.11, "hole_barrier_eV": 1.22, "interface_energy_J_per_m2": 0.15, "k_mesh": [4, 4, 1], "largest_force_eV_per_angstrom": 0.042, "relaxation_settled": true, "thickest_mixed_layer_angstrom": 0.0, "contact_atoms": 56, "contact_atoms_over_3.6_angstrom_from_the_semiconductors": 40, "structure_from_the_learned_potential": {"lattice_angstrom": [[8.349, 0.0, 0.0], [0.0, 8.349, 0.0], [-2.761, -3.298, 40.724]], "species": ["Mg", "Mg", "Au", "Au", "Au", "Au", "Mg", "Mg", "Mg", "Mg", "Mg", "Mg", "Mg", "Mg", "P", "P", "P", "P", "In", "In", "In", "In", "P", "P", "P", "P", "In", "In", "In", "In", "P", "P", "P", "P", "In", "In", "In", "In", "P", "P", "P", "P", "In", "In", "In", "In", "P", "P", "P", "P", "In", "In", "In", "In", "P", "P", "P", "P", "In", "In", "In", "In", "P", "P", "P", "P", "In", "In", "In", "In", "P", "P", "P", "P", "In", "In", "In", "In", "P", "P", "P", "P", "Mg", "Mg", "Mg", "Mg", "Mg", "Mg", "Mg", "Mg", "Au", "Au", "Au", "Au", "Mg", "Mg", "Mg", "Mg", "Mg", "Mg", "Mg", "Mg", "Au", "Au", "Au", "Au", "Mg", "Mg", "Mg", "Mg", "Mg", "Mg", "Mg", "Mg", "Au", "Au", "Au", "Au", "Mg", "Mg", "Mg", "Mg", "Mg", "Mg"], "cartesian_positions_angstrom": [[5.587, 8.345, -16.137], [5.587, 4.171, -16.137], [7.18, 6.258, -15.444], [7.18, 2.084, -15.444], [2.977, 4.173, -15.332], [2.977, 8.347, -15.332], [1.422, 6.258, -14.558], [1.422, 2.084, -14.558], [4.609, 6.258, -14.288], [4.609, 2.084, -14.288], [7.667, 8.342, -13.48], [7.667, 4.168, -13.48], [3.108, 4.172, -12.644], [3.108, 8.346, -12.644], [0.045, 2.081, -12.048], [0.045, 6.256, -12.048], [4.144, 2.085, -11.733], [4.144, 6.259, -11.733], [6.346, 6.259, -10.397], [6.346, 2.085, -10.397], [1.941, 2.083, -10.268], [1.941, 6.258, -10.268], [6.302, 8.346, -8.914], [6.302, 4.172, -8.914], [2.061, 8.345, -8.823], [2.061, 4.17, -8.824], [4.209, 4.174, -7.408], [4.209, 8.348, -7.408], [-0.029, 4.174, -7.35], [-0.029, 8.348, -7.35], [4.181, 6.26, -5.931], [4.181, 2.086, -5.931], [-0.002, 6.26, -5.899], [-0.002, 2.086, -5.899], [6.262, 2.087, -4.428], [6.262, 6.262, -4.428], [2.087, 2.087, -4.428], [2.087, 6.262, -4.428], [6.262, 4.174, -2.952], [6.262, 0.0, -2.952], [2.087, 4.174, -2.952], [2.087, 0.0, -2.952], [0.0, 8.349, -1.476], [0.0, 4.174, -1.476], [4.174, 8.349, -1.476], [4.174, 4.174, -1.476], [0.0, 2.087, 0.0], [0.0, 6.262, 0.0], [4.174, 2.087, 0.0], [4.174, 6.262, 0.0], [2.087, 6.262, 1.476], [2.087, 2.087, 1.476], [6.262, 6.262, 1.476], [6.262, 2.087, 1.476], [2.087, 0.0, 2.952], [2.087, 4.174, 2.952], [6.262, 0.0, 2.952], [6.262, 4.174, 2.952], [4.174, 4.174, 4.428], [4.174, 8.349, 4.428], [0.0, 4.174, 4.428], [0.0, 0.0, 4.428], [4.196, 6.26, 5.912], [4.196, 2.085, 5.911], [-0.027, 6.262, 5.914], [-0.026, 2.087, 5.914], [6.256, 2.099, 7.427], [6.256, 6.273, 7.428], [2.085, 2.073, 7.33], [2.085, 6.248, 7.33], [2.086, 8.332, 8.803], [2.086, 4.157, 8.802], [6.254, 0.01, 8.934], [6.254, 4.184, 8.935], [0.067, 8.349, 10.333], [0.068, 4.175, 10.332], [4.096, 0.064, 10.34], [4.096, 4.239, 10.34], [0.122, 2.058, 11.88], [0.122, 6.233, 11.88], [4.013, 6.296, 11.899], [4.013, 2.122, 11.899], [6.269, 2.861, 12.62], [6.269, 7.035, 12.62], [2.017, 2.745, 13.484], [2.017, 6.92, 13.484], [4.595, 0.888, 14.236], [4.595, 5.062, 14.236], [7.883, 0.917, 14.406], [7.883, 5.092, 14.406], [6.262, 7.194, 15.308], [6.263, 3.02, 15.308], [2.062, 0.79, 15.443], [2.062, 4.965, 15.443], [3.676, 7.108, 16.197], [3.676, 2.933, 16.197], [0.471, 7.111, 16.683], [0.471, 2.937, 16.682], [5.979, 0.918, 17.25], [5.979, 5.092, 17.25], [2.78, 0.862, 18.138], [2.78, 5.037, 18.138], [0.174, 0.873, 18.645], [0.174, 5.048, 18.645], [4.351, 7.13, 18.822], [4.351, 2.956, 18.822], [6.968, 7.142, 19.323], [6.968, 2.968, 19.323], [1.725, 7.132, 20.102], [1.725, 2.957, 20.102], [4.809, 0.872, 20.628], [4.809, 5.047, 20.628], [7.933, 0.872, 21.347], [7.933, 5.047, 21.346], [2.192, 0.873, 21.937], [2.192, 5.048, 21.937], [6.362, 7.135, 22.008], [6.362, 2.96, 22.008], [3.764, 7.134, 22.599], [3.764, 2.96, 22.599], [0.554, 7.133, 23.427], [0.554, 2.959, 23.427], [6.032, 0.87, 23.968], [6.032, 5.045, 23.968]]}, "structure_relaxed_in_r2scan": {"lattice_angstrom": [[8.349, 0.0, 0.0], [0.0, 8.349, 0.0], [-2.836, -3.3, 40.765]], "species": ["Mg", "Mg", "Au", "Au", "Au", "Au", "Mg", "Mg", "Mg", "Mg", "Mg", "Mg", "Mg", "Mg", "P", "P", "P", "P", "In", "In", "In", "In", "P", "P", "P", "P", "In", "In", "In", "In", "P", "P", "P", "P", "In", "In", "In", "In", "P", "P", "P", "P", "In", "In", "In", "In", "P", "P", "P", "P", "In", "In", "In", "In", "P", "P", "P", "P", "In", "In", "In", "In", "P", "P", "P", "P", "In", "In", "In", "In", "P", "P", "P", "P", "In", "In", "In", "In", "P", "P", "P", "P", "Mg", "Mg", "Mg", "Mg", "Mg", "Mg", "Mg", "Mg", "Au", "Au", "Au", "Au", "Mg", "Mg", "Mg", "Mg", "Mg", "Mg", "Mg", "Mg", "Au", "Au", "Au", "Au", "Mg", "Mg", "Mg", "Mg", "Mg", "Mg", "Mg", "Mg", "Au", "Au", "Au", "Au", "Mg", "Mg", "Mg", "Mg", "Mg", "Mg"], "cartesian_positions_angstrom": [[5.568, 8.347, -16.183], [5.568, 4.172, -16.183], [7.157, 6.26, -15.461], [7.157, 2.085, -15.461], [2.979, 4.167, -15.318], [2.979, 8.341, -15.318], [1.392, 6.256, -14.557], [1.392, 2.082, -14.557], [4.638, 6.259, -14.262], [4.638, 2.084, -14.262], [7.672, 8.343, -13.504], [7.672, 4.169, -13.504], [3.068, 4.173, -12.641], [3.068, 8.348, -12.641], [0.048, 2.082, -12.05], [0.048, 6.256, -12.05], [4.136, 2.087, -11.724], [4.136, 6.261, -11.724], [6.347, 6.26, -10.414], [6.347, 2.086, -10.414], [1.94, 2.086, -10.282], [1.94, 6.26, -10.282], [6.304, 8.347, -8.907], [6.304, 4.173, -8.907], [2.064, 8.348, -8.82], [2.064, 4.173, -8.82], [4.213, 4.174, -7.417], [4.213, 8.348, -7.417], [-0.023, 4.174, -7.358], [-0.023, 8.348, -7.358], [4.181, 6.261, -5.922], [4.181, 2.087, -5.922], [-0.004, 6.261, -5.89], [-0.004, 2.087, -5.89], [6.262, 2.087, -4.428], [6.262, 6.262, -4.428], [2.087, 2.087, -4.428], [2.087, 6.262, -4.428], [6.262, 4.174, -2.952], [6.262, 0.0, -2.952], [2.087, 4.174, -2.952], [2.087, 0.0, -2.952], [0.0, 8.349, -1.476], [0.0, 4.174, -1.476], [4.174, 8.349, -1.476], [4.174, 4.174, -1.476], [0.0, 2.087, 0.0], [0.0, 6.262, 0.0], [4.174, 2.087, 0.0], [4.174, 6.262, 0.0], [2.087, 6.262, 1.476], [2.087, 2.087, 1.476], [6.262, 6.262, 1.476], [6.262, 2.087, 1.476], [2.087, 0.0, 2.952], [2.087, 4.174, 2.952], [6.262, 0.0, 2.952], [6.262, 4.174, 2.952], [4.174, 4.174, 4.428], [4.174, 8.349, 4.428], [0.0, 4.174, 4.428], [0.0, 0.0, 4.428], [4.194, 6.262, 5.902], [4.194, 2.087, 5.902], [-0.022, 6.262, 5.905], [-0.022, 2.088, 5.905], [6.258, 2.101, 7.428], [6.258, 6.276, 7.428], [2.087, 2.07, 7.339], [2.087, 6.244, 7.339], [2.086, 8.33, 8.796], [2.086, 4.156, 8.795], [6.26, 0.015, 8.916], [6.26, 4.19, 8.916], [0.068, 8.359, 10.339], [0.068, 4.184, 10.339], [4.104, 0.059, 10.334], [4.104, 4.233, 10.334], [0.129, 2.072, 11.862], [0.129, 6.246, 11.861], [4.021, 6.291, 11.868], [4.021, 2.116, 11.868], [6.272, 2.86, 12.618], [6.272, 7.034, 12.618], [2.034, 2.734, 13.466], [2.034, 6.908, 13.466], [4.587, 0.894, 14.222], [4.587, 5.068, 14.222], [7.897, 0.932, 14.394], [7.897, 5.106, 14.394], [6.26, 7.218, 15.312], [6.26, 3.044, 15.312], [2.063, 0.76, 15.424], [2.063, 4.934, 15.424], [3.685, 7.104, 16.238], [3.685, 2.93, 16.238], [0.45, 7.123, 16.738], [0.45, 2.949, 16.738], [5.966, 0.926, 17.305], [5.966, 5.1, 17.305], [2.748, 0.854, 18.163], [2.748, 5.028, 18.163], [0.13, 0.875, 18.652], [0.13, 5.049, 18.652], [4.321, 7.124, 18.858], [4.321, 2.95, 18.858], [6.946, 7.144, 19.361], [6.946, 2.969, 19.361], [1.708, 7.128, 20.129], [1.708, 2.954, 20.129], [4.848, 0.868, 20.632], [4.848, 5.043, 20.632], [7.961, 0.87, 21.38], [7.961, 5.044, 21.38], [2.242, 0.874, 21.908], [2.242, 5.048, 21.908], [6.413, 7.13, 22.06], [6.413, 2.955, 22.06], [3.793, 7.133, 22.601], [3.793, 2.958, 22.601], [0.545, 7.131, 23.44], [0.545, 2.957, 23.44], [5.99, 0.865, 23.945], [5.99, 5.039, 23.945]]}}, {"contact_face": "(001)", "contact_strains_percent": [3.0, -6.4], "area_angstrom2": 104.6, "formula": "Au23In48Mg53P54", "electron_barrier_eV": 0.09, "hole_barrier_eV": 1.25, "interface_energy_J_per_m2": 0.24, "rough_electron_barriers_at_the_semiconductors_upper_and_lower_faces_from_the_field_in_its_middle_eV": [0.27, -0.1], "k_mesh": [4, 2, 1], "largest_force_eV_per_angstrom": 0.051, "relaxation_settled": true, "thickest_mixed_layer_angstrom": 1.2, "contact_atoms": 76, "contact_atoms_over_3.6_angstrom_from_the_semiconductors": 50, "structure_from_the_learned_potential": {"lattice_angstrom": [[8.349, 0.0, 0.0], [0.0, 12.523, 0.0], [-4.182, 6.504, 39.108]], "species": ["Mg", "Mg", "Mg", "Mg", "Mg", "Mg", "Mg", "Mg", "Au", "Au", "Au", "Au", "Mg", "Mg", "Mg", "Mg", "Mg", "Mg", "Mg", "Mg", "P", "P", "P", "P", "P", "P", "Mg", "In", "In", "In", "In", "In", "In", "P", "P", "P", "P", "P", "P", "In", "In", "In", "In", "In", "In", "P", "P", "P", "P", "P", "P", "In", "In", "In", "In", "In", "In", "P", "P", "P", "P", "P", "P", "In", "In", "In", "In", "In", "In", "P", "P", "P", "P", "P", "P", "In", "In", "In", "In", "In", "In", "P", "P", "P", "P", "P", "P", "In", "In", "In", "In", "In", "In", "P", "P", "P", "P", "P", "P", "In", "In", "In", "In", "In", "In", "P", "P", "P", "P", "P", "P", "In", "In", "In", "In", "In", "In", "P", "P", "P", "P", "P", "P", "Mg", "Mg", "Mg", "Mg", "Au", "Au", "Au", "Mg", "Mg", "Mg", "Mg", "Mg", "Mg", "Mg", "Mg", "Au", "Au", "Au", "Au", "Mg", "Mg", "Mg", "Mg", "Mg", "Mg", "Mg", "Mg", "Au", "Au", "Au", "Au", "Mg", "Mg", "Mg", "Mg", "Mg", "Mg", "Mg", "Mg", "Au", "Au", "Au", "Au", "Mg", "Mg", "Mg", "Mg", "Mg", "Mg", "Mg", "Mg", "Au", "Au", "Au", "Au"], "cartesian_positions_angstrom": [[4.183, 7.568, -16.541], [8.344, 7.565, -16.534], [4.175, 1.252, -15.367], [8.352, 1.24, -15.26], [0.008, 4.32, -15.845], [4.172, 4.329, -15.812], [4.178, 10.53, -15.337], [8.349, 10.558, -15.29], [6.271, 8.644, -14.927], [2.081, 8.637, -14.921], [2.09, 3.056, -14.717], [6.264, 3.06, -14.721], [6.28, 5.982, -14.07], [2.072, 5.981, -14.068], [2.169, 11.856, -13.362], [6.18, 11.863, -13.362], [4.176, 8.227, -13.197], [8.348, 8.323, -13.168], [4.173, 3.27, -12.779], [8.35, 3.47, -12.794], [6.409, 1.774, -12.451], [1.934, 1.766, -12.451], [4.176, 10.524, -12.073], [4.176, 5.843, -12.068], [8.349, 5.965, -12.039], [8.349, 10.661, -11.984], [8.347, 0.594, -11.086], [2.159, 10.427, -10.39], [6.19, 10.427, -10.389], [6.245, 6.151, -10.455], [2.102, 6.149, -10.456], [5.56, 2.145, -10.053], [2.786, 2.143, -10.056], [2.096, 8.289, -9.012], [6.256, 8.291, -9.012], [6.323, 12.502, -8.882], [2.026, 12.501, -8.882], [6.27, 4.224, -8.799], [2.076, 4.222, -8.801], [4.173, 12.496, -7.363], [4.172, 4.26, -7.32], [4.175, 8.336, -7.469], [-0.001, 12.495, -7.304], [-0.002, 4.183, -7.342], [-0.0, 8.318, -7.479], [4.176, 2.096, -5.935], [4.175, 6.331, -5.894], [4.176, 10.393, -5.946], [0.001, 2.082, -5.901], [0.001, 6.288, -5.921], [0.001, 10.368, -5.934], [6.262, 10.436, -4.428], [6.262, 2.087, -4.428], [6.262, 6.262, -4.428], [2.087, 10.436, -4.428], [2.087, 2.087, -4.428], [2.087, 6.262, -4.428], [6.262, 0.0, -2.952], [6.262, 4.174, -2.952], [6.262, 8.349, -2.952], [2.087, 0.0, -2.952], [2.087, 4.174, -2.952], [2.087, 8.349, -2.952], [0.0, 8.349, -1.476], [0.0, 12.524, -1.476], [0.0, 4.174, -1.476], [4.174, 8.349, -1.476], [4.174, 12.524, -1.476], [4.174, 4.174, -1.476], [0.0, 10.436, 0.0], [0.0, 2.087, 0.0], [0.0, 6.262, 0.0], [4.174, 10.436, 0.0], [4.174, 2.087, 0.0], [4.174, 6.262, 0.0], [2.087, 6.262, 1.476], [2.087, 10.436, 1.476], [2.087, 2.087, 1.476], [6.262, 6.262, 1.476], [6.262, 10.436, 1.476], [6.262, 2.087, 1.476], [2.087, 8.349, 2.952], [2.087, 0.0, 2.952], [2.087, 4.174, 2.952], [6.262, 8.349, 2.952], [6.262, 0.0, 2.952], [6.262, 4.174, 2.952], [4.174, 4.174, 4.428], [4.174, 8.349, 4.428], [4.174, 12.524, 4.428], [0.0, 4.174, 4.428], [0.0, 8.349, 4.428], [0.0, 0.0, 4.428], [4.167, 6.263, 5.892], [4.173, 10.433, 5.925], [4.176, 2.086, 5.918], [0.008, 6.263, 5.892], [0.005, 10.433, 5.925], [-0.001, 2.086, 5.918], [6.261, 2.065, 7.392], [6.261, 6.278, 7.328], [6.262, 10.441, 7.402], [2.086, 2.065, 7.387], [2.086, 6.31, 7.357], [2.088, 10.422, 7.411], [2.087, 12.515, 8.899], [6.259, 4.203, 8.822], [2.085, 4.206, 8.814], [6.263, 12.524, 8.899], [6.263, 8.313, 8.846], [2.089, 8.334, 8.916], [8.353, 4.264, 10.269], [4.164, 4.265, 10.268], [0.007, 12.499, 10.382], [4.168, 12.499, 10.379], [8.311, 8.301, 10.362], [4.215, 8.3, 10.363], [-0.007, 2.151, 11.81], [4.177, 2.151, 11.808], [4.279, 10.384, 11.878], [-0.113, 10.383, 11.879], [4.165, 6.231, 11.986], [8.351, 6.231, 11.986], [6.258, 3.292, 12.692], [2.082, 10.177, 12.961], [2.085, 3.155, 12.825], [6.256, 10.928, 13.321], [2.083, 6.032, 13.4], [6.257, 6.084, 13.391], [2.08, 12.622, 14.05], [4.382, 8.168, 13.922], [4.271, 1.624, 14.359], [-0.106, 1.629, 14.363], [8.133, 8.165, 13.923], [4.219, 4.843, 14.734], [8.296, 4.841, 14.73], [0.273, 11.068, 15.512], [3.892, 11.072, 15.508], [2.084, 8.974, 15.397], [6.257, 3.142, 15.464], [6.258, 9.492, 15.625], [2.083, 3.351, 15.586], [2.076, 6.325, 16.133], [2.076, 13.343, 16.561], [6.256, 6.512, 16.113], [6.258, 12.9, 16.28], [4.156, 8.52, 17.096], [4.26, 2.737, 17.282], [8.359, 8.516, 17.1], [8.253, 2.748, 17.286], [4.182, 5.895, 17.88], [4.17, 12.503, 17.973], [8.327, 5.888, 17.89], [8.341, 12.501, 17.984], [2.082, 10.543, 18.351], [2.089, 4.305, 18.615], [6.257, 10.534, 18.339], [6.248, 4.391, 18.723], [2.085, 7.386, 19.007], [2.069, 1.232, 19.689], [6.253, 7.422, 19.02], [6.268, 1.227, 19.605], [4.16, 8.981, 19.838], [4.17, 3.115, 20.046], [8.353, 8.961, 19.85], [8.341, 3.149, 20.051], [4.17, 6.124, 20.942], [4.177, 11.594, 20.479], [8.342, 6.106, 20.926], [8.335, 11.571, 20.489], [2.091, 8.98, 21.662], [2.092, 3.778, 21.661], [6.247, 8.989, 21.659], [6.245, 3.752, 21.682], [2.085, 6.208, 22.944], [2.08, 12.257, 22.147], [6.251, 6.203, 22.943], [6.259, 12.278, 22.145]]}, "structure_relaxed_in_r2scan": {"lattice_angstrom": [[8.349, 0.0, 0.0], [0.0, 12.523, 0.0], [-4.181, 6.526, 39.192]], "species": ["Mg", "Mg", "Mg", "Mg", "Mg", "Mg", "Mg", "Mg", "Au", "Au", "Au", "Au", "Mg", "Mg", "Mg", "Mg", "Mg", "Mg", "Mg", "Mg", "P", "P", "P", "P", "P", "P", "Mg", "In", "In", "In", "In", "In", "In", "P", "P", "P", "P", "P", "P", "In", "In", "In", "In", "In", "In", "P", "P", "P", "P", "P", "P", "In", "In", "In", "In", "In", "In", "P", "P", "P", "P", "P", "P", "In", "In", "In", "In", "In", "In", "P", "P", "P", "P", "P", "P", "In", "In", "In", "In", "In", "In", "P", "P", "P", "P", "P", "P", "In", "In", "In", "In", "In", "In", "P", "P", "P", "P", "P", "P", "In", "In", "In", "In", "In", "In", "P", "P", "P", "P", "P", "P", "In", "In", "In", "In", "In", "In", "P", "P", "P", "P", "P", "P", "Mg", "Mg", "Mg", "Mg", "Au", "Au", "Au", "Mg", "Mg", "Mg", "Mg", "Mg", "Mg", "Mg", "Mg", "Au", "Au", "Au", "Au", "Mg", "Mg", "Mg", "Mg", "Mg", "Mg", "Mg", "Mg", "Au", "Au", "Au", "Au", "Mg", "Mg", "Mg", "Mg", "Mg", "Mg", "Mg", "Mg", "Au", "Au", "Au", "Au", "Mg", "Mg", "Mg", "Mg", "Mg", "Mg", "Mg", "Mg", "Au", "Au", "Au", "Au"], "cartesian_positions_angstrom": [[4.197, 7.582, -16.591], [8.328, 7.581, -16.584], [4.171, 1.269, -15.486], [8.356, 1.25, -15.364], [0.017, 4.328, -15.898], [4.157, 4.331, -15.872], [4.175, 10.485, -15.379], [8.351, 10.527, -15.311], [6.27, 8.63, -14.929], [2.08, 8.598, -14.934], [2.08, 3.067, -14.71], [6.268, 3.074, -14.728], [6.282, 6.004, -14.118], [2.07, 5.989, -14.102], [2.208, 11.919, -13.379], [6.14, 11.911, -13.386], [4.177, 8.237, -13.188], [8.347, 8.327, -13.166], [4.171, 3.323, -12.834], [8.348, 3.508, -12.818], [6.395, 1.809, -12.446], [1.94, 1.802, -12.43], [4.17, 10.539, -12.05], [4.18, 5.846, -12.043], [8.345, 5.979, -12.016], [8.352, 10.693, -11.972], [8.34, 0.632, -11.212], [2.15, 10.437, -10.396], [6.198, 10.431, -10.401], [6.246, 6.131, -10.452], [2.104, 6.135, -10.458], [5.561, 2.125, -10.038], [2.784, 2.123, -10.032], [2.091, 8.292, -9.004], [6.258, 8.291, -9.003], [6.306, 12.482, -8.843], [2.05, 12.482, -8.832], [6.27, 4.213, -8.77], [2.078, 4.218, -8.773], [4.178, 12.477, -7.349], [4.174, 4.258, -7.315], [4.174, 8.336, -7.48], [0.001, 12.492, -7.308], [0.0, 4.181, -7.333], [0.001, 8.32, -7.484], [4.175, 2.092, -5.92], [4.174, 6.335, -5.88], [4.176, 10.381, -5.916], [0.0, 2.081, -5.886], [-0.0, 6.291, -5.905], [-0.0, 10.369, -5.917], [6.262, 10.436, -4.428], [6.262, 2.087, -4.428], [6.262, 6.262, -4.428], [2.087, 10.436, -4.428], [2.087, 2.087, -4.428], [2.087, 6.262, -4.428], [6.262, 0.0, -2.952], [6.262, 4.174, -2.952], [6.262, 8.349, -2.952], [2.087, 0.0, -2.952], [2.087, 4.174, -2.952], [2.087, 8.349, -2.952], [0.0, 8.349, -1.476], [0.0, 12.524, -1.476], [0.0, 4.174, -1.476], [4.174, 8.349, -1.476], [4.174, 12.524, -1.476], [4.174, 4.174, -1.476], [0.0, 10.436, 0.0], [0.0, 2.087, 0.0], [0.0, 6.262, 0.0], [4.174, 10.436, 0.0], [4.174, 2.087, 0.0], [4.174, 6.262, 0.0], [2.087, 6.262, 1.476], [2.087, 10.436, 1.476], [2.087, 2.087, 1.476], [6.262, 6.262, 1.476], [6.262, 10.436, 1.476], [6.262, 2.087, 1.476], [2.087, 8.349, 2.952], [2.087, 0.0, 2.952], [2.087, 4.174, 2.952], [6.262, 8.349, 2.952], [6.262, 0.0, 2.952], [6.262, 4.174, 2.952], [4.174, 4.174, 4.428], [4.174, 8.349, 4.428], [4.174, 12.524, 4.428], [0.0, 4.174, 4.428], [0.0, 8.349, 4.428], [0.0, 0.0, 4.428], [4.164, 6.264, 5.879], [4.17, 10.433, 5.912], [4.174, 2.084, 5.904], [0.009, 6.264, 5.88], [0.004, 10.433, 5.912], [-0.002, 2.084, 5.904], [6.26, 2.057, 7.392], [6.26, 6.269, 7.327], [6.261, 10.429, 7.402], [2.086, 2.053, 7.388], [2.086, 6.304, 7.366], [2.087, 10.413, 7.419], [2.086, 12.508, 8.889], [6.258, 4.195, 8.799], [2.085, 4.194, 8.793], [6.259, 12.512, 8.883], [6.26, 8.304, 8.832], [2.086, 8.326, 8.908], [8.355, 4.255, 10.259], [4.162, 4.257, 10.26], [0.0, 12.498, 10.383], [4.17, 12.497, 10.385], [8.305, 8.282, 10.363], [4.215, 8.283, 10.365], [-0.014, 2.152, 11.784], [4.18, 2.152, 11.784], [4.264, 10.368, 11.849], [-0.099, 10.369, 11.84], [4.164, 6.202, 11.961], [8.351, 6.2, 11.959], [6.257, 3.331, 12.672], [2.079, 10.221, 12.977], [2.083, 3.166, 12.804], [6.261, 10.836, 13.294], [2.083, 6.035, 13.402], [6.256, 6.106, 13.411], [2.081, 12.645, 14.116], [4.341, 8.138, 13.918], [4.266, 1.651, 14.327], [-0.101, 1.652, 14.326], [8.173, 8.133, 13.921], [4.21, 4.866, 14.756], [8.303, 4.861, 14.744], [0.258, 11.067, 15.517], [3.906, 11.07, 15.517], [2.08, 8.991, 15.408], [6.258, 3.144, 15.447], [6.259, 9.457, 15.639], [2.08, 3.317, 15.576], [2.077, 6.34, 16.134], [2.077, 13.37, 16.621], [6.261, 6.52, 16.113], [6.258, 12.932, 16.288], [4.14, 8.515, 17.116], [4.279, 2.769, 17.291], [8.373, 8.516, 17.13], [8.234, 2.778, 17.297], [4.189, 5.899, 17.858], [4.186, 12.513, 18.012], [8.324, 5.896, 17.876], [8.324, 12.508, 18.018], [2.083, 10.524, 18.384], [2.087, 4.31, 18.602], [6.254, 10.514, 18.346], [6.25, 4.419, 18.746], [2.085, 7.388, 19.03], [2.069, 1.247, 19.723], [6.253, 7.452, 19.012], [6.265, 1.246, 19.628], [4.159, 8.965, 19.887], [4.168, 3.134, 20.084], [8.354, 8.945, 19.916], [8.345, 3.159, 20.099], [4.189, 6.126, 20.932], [4.179, 11.573, 20.514], [8.322, 6.101, 20.92], [8.33, 11.557, 20.524], [2.099, 9.032, 21.688], [2.096, 3.781, 21.685], [6.238, 9.01, 21.688], [6.242, 3.731, 21.714], [2.089, 6.218, 22.979], [2.079, 12.281, 22.153], [6.25, 6.192, 22.967], [6.256, 12.344, 22.147]]}}, {"contact_face": "(010)", "contact_strains_percent": [3.0, -0.5], "area_angstrom2": 104.6, "formula": "Au23In48Mg47P54", "electron_barrier_eV": 0.29, "hole_barrier_eV": 1.04, "interface_energy_J_per_m2": 0.48, "rough_electron_barriers_at_the_semiconductors_upper_and_lower_faces_from_the_field_in_its_middle_eV": [0.39, 0.2], "k_mesh": [4, 2, 1], "largest_force_eV_per_angstrom": 0.058, "relaxation_settled": true, "thickest_mixed_layer_angstrom": 0.0, "contact_atoms": 70, "contact_atoms_over_3.6_angstrom_from_the_semiconductors": 48, "structure_from_the_learned_potential": {"lattice_angstrom": [[8.349, 0.0, 0.0], [0.0, 12.523, 0.0], [-1.773, 4.224, 38.114]], "species": ["Mg", "Mg", "Mg", "Mg", "Mg", "Mg", "Au", "Au", "Mg", "Au", "Mg", "Au", "Mg", "Au", "Au", "Au", "Mg", "Mg", "Mg", "Mg", "Mg", "Mg", "Mg", "P", "P", "P", "P", "P", "P", "In", "In", "In", "In", "In", "In", "P", "P", "P", "P", "P", "P", "In", "In", "In", "In", "In", "In", "P", "P", "P", "P", "P", "P", "In", "In", "In", "In", "In", "In", "P", "P", "P", "P", "P", "P", "In", "In", "In", "In", "In", "In", "P", "P", "P", "P", "P", "P", "In", "In", "In", "In", "In", "In", "P", "P", "P", "P", "P", "P", "In", "In", "In", "In", "In", "In", "P", "P", "P", "P", "P", "P", "In", "In", "In", "In", "In", "In", "P", "P", "P", "P", "P", "P", "In", "In", "In", "In", "In", "In", "P", "P", "P", "P", "P", "P", "Mg", "Mg", "Mg", "Mg", "Mg", "Mg", "Mg", "Au", "Au", "Au", "Mg", "Mg", "Au", "Au", "Au", "Mg", "Au", "Mg", "Au", "Mg", "Mg", "Mg", "Mg", "Au", "Au", "Mg", "Mg", "Au", "Au", "Mg", "Mg", "Mg", "Mg", "Mg", "Mg", "Au", "Au", "Au", "Au", "Mg", "Mg", "Mg", "Mg", "Mg", "Mg", "Mg", "Mg"], "cartesian_positions_angstrom": [[1.178, 4.251, -15.729], [1.843, 7.616, -15.981], [7.202, 0.714, -15.88], [4.059, 3.13, -15.764], [3.806, 10.143, -15.806], [1.764, 1.106, -15.601], [4.57, 0.233, -15.635], [4.144, 5.997, -15.645], [0.529, 10.6, -15.741], [6.372, 8.978, -15.596], [6.944, 6.304, -15.473], [6.716, 3.526, -15.37], [6.139, 11.024, -13.856], [2.183, 9.316, -13.8], [2.405, 3.09, -13.634], [0.19, -0.055, -13.615], [4.651, 8.116, -13.578], [6.156, 1.616, -13.433], [2.258, 6.06, -13.423], [8.027, 8.36, -13.355], [3.291, 0.036, -13.176], [4.858, 4.416, -13.222], [8.184, 4.02, -13.072], [4.147, 10.384, -12.089], [8.308, 10.494, -12.01], [0.041, 6.265, -11.915], [4.172, 2.146, -11.868], [8.329, 1.849, -11.844], [4.234, 6.363, -11.763], [2.051, 10.424, -10.459], [6.232, 10.426, -10.438], [2.049, 2.091, -10.303], [6.337, 6.27, -10.293], [6.287, 2.058, -10.243], [2.091, 6.299, -10.268], [2.095, 12.482, -8.901], [6.278, 8.382, -8.881], [2.085, 8.407, -8.873], [2.086, 4.183, -8.85], [6.223, 12.459, -8.857], [6.285, 4.179, -8.836], [4.149, 12.5, -7.375], [4.179, 4.173, -7.37], [4.182, 8.36, -7.398], [-0.003, 12.506, -7.414], [0.014, 4.173, -7.344], [0.003, 8.381, -7.379], [4.174, 2.076, -5.916], [4.175, 6.27, -5.92], [4.173, 10.425, -5.902], [0.002, 2.065, -5.917], [0.003, 6.279, -5.914], [0.002, 10.449, -5.904], [6.262, 10.436, -4.428], [6.262, 2.087, -4.428], [6.262, 6.262, -4.428], [2.087, 10.436, -4.428], [2.087, 2.087, -4.428], [2.087, 6.262, -4.428], [6.262, 0.0, -2.952], [6.262, 4.174, -2.952], [6.262, 8.349, -2.952], [2.087, 0.0, -2.952], [2.087, 4.174, -2.952], [2.087, 8.349, -2.952], [0.0, 8.349, -1.476], [0.0, 12.524, -1.476], [0.0, 4.174, -1.476], [4.174, 8.349, -1.476], [4.174, 12.524, -1.476], [4.174, 4.174, -1.476], [0.0, 10.436, 0.0], [0.0, 2.087, 0.0], [0.0, 6.262, 0.0], [4.174, 10.436, 0.0], [4.174, 2.087, 0.0], [4.174, 6.262, 0.0], [2.087, 6.262, 1.476], [2.087, 10.436, 1.476], [2.087, 2.087, 1.476], [6.262, 6.262, 1.476], [6.262, 10.436, 1.476], [6.262, 2.087, 1.476], [2.087, 8.349, 2.952], [2.087, 0.0, 2.952], [2.087, 4.174, 2.952], [6.262, 8.349, 2.952], [6.262, 0.0, 2.952], [6.262, 4.174, 2.952], [4.174, 4.174, 4.428], [4.174, 8.349, 4.428], [4.174, 12.524, 4.428], [0.0, 4.174, 4.428], [0.0, 8.349, 4.428], [0.0, 0.0, 4.428], [4.18, 6.26, 5.914], [4.16, 10.439, 5.911], [4.174, 2.087, 5.919], [0.011, 6.25, 5.891], [-0.0, 10.441, 5.906], [0.003, 2.091, 5.899], [6.276, 2.088, 7.38], [6.286, 6.235, 7.368], [6.253, 10.466, 7.37], [2.074, 2.084, 7.39], [2.081, 6.248, 7.378], [2.076, 10.456, 7.399], [6.299, 8.348, 8.8], [6.249, 0.014, 8.871], [2.056, 8.337, 8.842], [2.116, 4.172, 8.883], [2.024, 0.017, 8.89], [6.309, 4.166, 8.875], [4.201, 8.252, 10.224], [4.14, 0.052, 10.328], [8.328, 8.379, 10.33], [4.216, 4.098, 10.353], [0.045, 4.136, 10.374], [8.292, 0.058, 10.405], [4.132, 10.367, 11.587], [-0.025, 2.106, 11.917], [4.249, 6.241, 11.845], [8.298, 6.314, 11.875], [4.26, 2.071, 12.004], [8.302, 10.47, 12.02], [2.336, 10.329, 13.216], [6.327, 5.372, 13.2], [2.083, 6.113, 13.131], [1.976, 1.757, 13.366], [5.895, 10.517, 13.254], [6.441, 2.114, 13.589], [8.05, 8.343, 13.694], [3.611, 3.916, 13.854], [5.076, 7.768, 13.748], [4.262, 0.236, 13.903], [0.043, 11.64, 14.437], [1.15, 3.981, 15.412], [1.385, 9.594, 15.677], [6.639, 4.071, 15.666], [0.935, 6.747, 15.66], [2.677, 12.167, 15.985], [0.21, 1.369, 15.821], [5.978, 0.047, 15.928], [6.764, 9.932, 15.853], [6.52, 6.89, 15.863], [3.669, 5.902, 15.719], [4.212, 2.673, 16.134], [4.072, 9.156, 15.811], [4.936, 7.586, 17.996], [4.443, 0.752, 18.101], [5.338, 10.604, 18.123], [5.369, 4.873, 18.004], [2.632, 10.37, 18.164], [2.661, 4.428, 17.898], [2.231, 7.616, 17.901], [1.874, 1.848, 17.986], [7.72, 8.55, 18.018], [6.999, 2.258, 17.998], [0.077, 11.713, 17.981], [-0.024, 5.307, 17.873], [6.796, 10.073, 20.356], [6.874, 4.153, 20.125], [0.74, 6.85, 20.134], [0.342, 1.229, 20.147], [1.107, 9.57, 20.196], [1.23, 3.873, 20.212], [6.378, 6.971, 20.24], [6.11, 0.173, 20.246], [4.068, 9.03, 20.299], [4.322, 2.721, 20.243], [3.485, 5.928, 20.089], [2.9, 12.185, 20.282]]}, "structure_relaxed_in_r2scan": {"lattice_angstrom": [[8.349, 0.0, 0.0], [0.0, 12.523, 0.0], [-1.76, 4.2, 38.1]], "species": ["Mg", "Mg", "Mg", "Mg", "Mg", "Mg", "Au", "Au", "Mg", "Au", "Mg", "Au", "Mg", "Au", "Au", "Au", "Mg", "Mg", "Mg", "Mg", "Mg", "Mg", "Mg", "P", "P", "P", "P", "P", "P", "In", "In", "In", "In", "In", "In", "P", "P", "P", "P", "P", "P", "In", "In", "In", "In", "In", "In", "P", "P", "P", "P", "P", "P", "In", "In", "In", "In", "In", "In", "P", "P", "P", "P", "P", "P", "In", "In", "In", "In", "In", "In", "P", "P", "P", "P", "P", "P", "In", "In", "In", "In", "In", "In", "P", "P", "P", "P", "P", "P", "In", "In", "In", "In", "In", "In", "P", "P", "P", "P", "P", "P", "In", "In", "In", "In", "In", "In", "P", "P", "P", "P", "P", "P", "In", "In", "In", "In", "In", "In", "P", "P", "P", "P", "P", "P", "Mg", "Mg", "Mg", "Mg", "Mg", "Mg", "Mg", "Au", "Au", "Au", "Mg", "Mg", "Au", "Au", "Au", "Mg", "Au", "Mg", "Au", "Mg", "Mg", "Mg", "Mg", "Au", "Au", "Mg", "Mg", "Au", "Au", "Mg", "Mg", "Mg", "Mg", "Mg", "Mg", "Au", "Au", "Au", "Au", "Mg", "Mg", "Mg", "Mg", "Mg", "Mg", "Mg", "Mg"], "cartesian_positions_angstrom": [[1.129, 4.217, -15.772], [1.878, 7.627, -16.032], [7.201, 0.758, -15.883], [4.042, 3.14, -15.774], [3.804, 10.157, -15.82], [1.776, 1.088, -15.587], [4.58, 0.235, -15.626], [4.17, 6.028, -15.656], [0.508, 10.585, -15.733], [6.343, 8.977, -15.587], [6.941, 6.318, -15.522], [6.676, 3.537, -15.393], [6.138, 11.023, -13.844], [2.173, 9.306, -13.805], [2.375, 3.126, -13.626], [0.221, -0.073, -13.641], [4.637, 8.126, -13.565], [6.15, 1.62, -13.429], [2.278, 6.049, -13.443], [8.019, 8.35, -13.363], [3.289, 0.029, -13.171], [4.863, 4.408, -13.226], [8.15, 4.02, -13.09], [4.156, 10.387, -12.072], [8.32, 10.477, -12.02], [0.057, 6.258, -11.925], [4.167, 2.139, -11.87], [8.329, 1.859, -11.859], [4.236, 6.356, -11.768], [2.062, 10.416, -10.464], [6.242, 10.437, -10.44], [2.054, 2.077, -10.312], [6.348, 6.27, -10.307], [6.29, 2.054, -10.248], [2.099, 6.287, -10.278], [2.094, 12.474, -8.892], [6.285, 8.382, -8.883], [2.087, 8.396, -8.869], [2.084, 4.173, -8.85], [6.225, 12.462, -8.844], [6.287, 4.179, -8.838], [4.15, 12.498, -7.372], [4.18, 4.174, -7.38], [4.187, 8.352, -7.406], [-0.001, 12.504, -7.414], [0.014, 4.174, -7.351], [0.006, 8.375, -7.384], [4.173, 2.08, -5.911], [4.174, 6.268, -5.914], [4.174, 10.417, -5.897], [0.002, 2.066, -5.912], [0.002, 6.279, -5.906], [0.001, 10.445, -5.898], [6.262, 10.436, -4.428], [6.262, 2.087, -4.428], [6.262, 6.262, -4.428], [2.087, 10.436, -4.428], [2.087, 2.087, -4.428], [2.087, 6.262, -4.428], [6.262, 0.0, -2.952], [6.262, 4.174, -2.952], [6.262, 8.349, -2.952], [2.087, 0.0, -2.952], [2.087, 4.174, -2.952], [2.087, 8.349, -2.952], [0.0, 8.349, -1.476], [0.0, 12.524, -1.476], [0.0, 4.174, -1.476], [4.174, 8.349, -1.476], [4.174, 12.524, -1.476], [4.174, 4.174, -1.476], [0.0, 10.436, 0.0], [0.0, 2.087, 0.0], [0.0, 6.262, 0.0], [4.174, 10.436, 0.0], [4.174, 2.087, 0.0], [4.174, 6.262, 0.0], [2.087, 6.262, 1.476], [2.087, 10.436, 1.476], [2.087, 2.087, 1.476], [6.262, 6.262, 1.476], [6.262, 10.436, 1.476], [6.262, 2.087, 1.476], [2.087, 8.349, 2.952], [2.087, 0.0, 2.952], [2.087, 4.174, 2.952], [6.262, 8.349, 2.952], [6.262, 0.0, 2.952], [6.262, 4.174, 2.952], [4.174, 4.174, 4.428], [4.174, 8.349, 4.428], [4.174, 12.524, 4.428], [0.0, 4.174, 4.428], [0.0, 8.349, 4.428], [0.0, 0.0, 4.428], [4.179, 6.262, 5.911], [4.155, 10.441, 5.906], [4.174, 2.09, 5.916], [0.01, 6.252, 5.892], [-0.003, 10.442, 5.906], [0.003, 2.095, 5.903], [6.271, 2.102, 7.393], [6.282, 6.243, 7.374], [6.246, 10.472, 7.372], [2.08, 2.098, 7.4], [2.082, 6.254, 7.385], [2.077, 10.46, 7.406], [6.281, 8.357, 8.8], [6.236, 0.021, 8.867], [2.052, 8.342, 8.846], [2.14, 4.188, 8.898], [2.025, 0.027, 8.885], [6.305, 4.184, 8.888], [4.191, 8.265, 10.24], [4.133, 0.063, 10.339], [8.316, 8.387, 10.333], [4.23, 4.129, 10.405], [0.058, 4.146, 10.38], [8.287, 0.067, 10.401], [4.115, 10.378, 11.601], [-0.033, 2.115, 11.903], [4.245, 6.312, 11.936], [8.28, 6.32, 11.864], [4.271, 2.083, 12.024], [8.298, 10.485, 12.007], [2.309, 10.429, 13.211], [6.332, 5.346, 13.2], [2.048, 6.072, 13.134], [1.953, 1.716, 13.353], [5.918, 10.613, 13.202], [6.452, 2.071, 13.592], [8.101, 8.353, 13.684], [3.546, 3.885, 13.858], [5.235, 7.869, 13.736], [4.234, 0.251, 13.952], [0.016, 11.626, 14.455], [1.156, 3.955, 15.443], [1.339, 9.593, 15.666], [6.617, 4.055, 15.653], [0.987, 6.756, 15.651], [2.627, 12.16, 15.993], [0.186, 1.364, 15.815], [5.985, -0.003, 15.927], [6.69, 9.82, 15.77], [6.558, 6.86, 15.885], [3.671, 5.838, 15.743], [4.211, 2.655, 16.156], [4.001, 9.1, 15.827], [4.928, 7.571, 17.99], [4.436, 0.708, 18.108], [5.32, 10.568, 18.091], [5.378, 4.879, 18.03], [2.595, 10.353, 18.14], [2.692, 4.4, 17.927], [2.236, 7.593, 17.939], [1.861, 1.843, 17.999], [7.724, 8.565, 18.003], [6.984, 2.22, 17.994], [0.096, 11.722, 18.063], [0.007, 5.31, 17.877], [6.832, 10.077, 20.312], [6.873, 4.103, 20.13], [0.738, 6.803, 20.156], [0.33, 1.253, 20.147], [1.124, 9.514, 20.193], [1.249, 3.87, 20.204], [6.396, 6.939, 20.185], [6.107, 0.155, 20.237], [4.079, 9.01, 20.261], [4.324, 2.711, 20.195], [3.488, 5.926, 20.088], [2.886, 12.175, 20.261]]}}, {"contact_face": "(001)", "contact_strains_percent": [-0.8, -2.9], "area_angstrom2": 104.6, "formula": "Au28In48Mg63P56", "electron_barrier_eV": 0.45, "hole_barrier_eV": 0.89, "interface_energy_J_per_m2": 0.51, "rough_electron_barriers_at_the_semiconductors_upper_and_lower_faces_from_the_field_in_its_middle_eV": [0.1, 0.79], "k_mesh": [4, 2, 1], "largest_force_eV_per_angstrom": 0.041, "relaxation_settled": true, "thickest_mixed_layer_angstrom": 1.8, "contact_atoms": 91, "contact_atoms_over_3.6_angstrom_from_the_semiconductors": 63, "structure_from_the_learned_potential": {"lattice_angstrom": [[4.174, 4.174, 0.0], [-12.523, 12.523, 0.0], [-0.188, -0.157, 42.346]], "species": ["Mg", "Mg", "Mg", "Mg", "Mg", "Mg", "Mg", "Mg", "Au", "Au", "Au", "Au", "P", "P", "Mg", "Mg", "Mg", "Mg", "Mg", "Mg", "Mg", "P", "P", "P", "P", "P", "P", "In", "In", "In", "In", "In", "In", "P", "P", "P", "P", "P", "P", "In", "In", "In", "In", "In", "In", "P", "P", "P", "P", "P", "P", "In", "In", "In", "In", "In", "In", "P", "P", "P", "P", "P", "P", "In", "In", "In", "In", "In", "In", "P", "P", "P", "P", "P", "P", "In", "In", "In", "In", "In", "In", "P", "P", "P", "P", "P", "P", "In", "In", "In", "In", "In", "In", "P", "P", "P", "P", "P", "P", "In", "In", "In", "In", "In", "In", "P", "P", "P", "P", "P", "P", "In", "In", "In", "In", "In", "In", "P", "P", "P", "P", "P", "P", "Mg", "Mg", "Mg", "Mg", "Mg", "Mg", "Mg", "Mg", "Au", "Au", "Au", "Au", "Mg", "Mg", "Mg", "Mg", "Mg", "Mg", "Mg", "Mg", "Au", "Au", "Au", "Au", "Mg", "Mg", "Mg", "Mg", "Mg", "Mg", "Mg", "Mg", "Au", "Au", "Au", "Au", "Mg", "Mg", "Mg", "Mg", "Mg", "Mg", "Mg", "Mg", "Au", "Au", "Au", "Au", "Mg", "Mg", "Mg", "Mg", "Mg", "Mg", "Mg", "Mg", "Au", "Au", "Au", "Au", "Mg", "Mg", "Mg", "Mg", "Mg", "Mg", "Mg", "Mg", "Au", "Au", "Au", "Au"], "cartesian_positions_angstrom": [[-3.367, 4.276, -16.556], [-6.24, 7.291, -16.463], [-9.35, 10.369, -16.294], [-0.018, 1.231, -16.206], [1.065, 5.511, -15.684], [-2.232, 8.576, -15.553], [-8.461, 14.513, -15.465], [-5.122, 11.134, -15.429], [-1.322, 3.479, -15.124], [-10.367, 12.527, -15.088], [-7.108, 9.261, -15.063], [-4.165, 6.326, -15.026], [2.607, 3.878, -14.656], [-6.526, 13.046, -14.641], [-1.573, 6.009, -14.178], [-4.91, 8.377, -13.327], [-3.736, 4.093, -13.341], [0.545, 3.92, -13.061], [-8.429, 12.524, -12.979], [-12.23, 12.484, -12.932], [-4.576, 12.75, -12.92], [-4.177, 6.258, -12.07], [-4.251, 10.436, -12.046], [0.002, 6.191, -12.018], [-8.33, 14.592, -11.632], [0.073, 2.022, -11.654], [-8.355, 10.528, -11.592], [-2.135, 10.388, -10.542], [-2.118, 6.294, -10.493], [-2.08, 2.088, -10.346], [-6.188, 10.44, -10.311], [-6.279, 14.606, -10.162], [-10.388, 14.612, -10.174], [-2.095, 8.349, -8.971], [-2.136, 4.229, -8.94], [-6.226, 8.268, -8.944], [2.051, 4.23, -8.792], [-6.208, 12.475, -8.762], [-10.429, 12.527, -8.708], [-4.093, 12.484, -7.379], [-8.312, 12.494, -7.32], [-0.034, 8.374, -7.438], [-4.164, 8.314, -7.441], [4.148, 4.212, -7.326], [-0.07, 4.213, -7.397], [-8.333, 10.389, -5.879], [-8.35, 14.616, -5.882], [-4.172, 6.257, -5.916], [-4.16, 10.387, -5.912], [-0.014, 2.139, -5.887], [-0.015, 6.299, -5.918], [-6.262, 6.262, -4.428], [-6.262, 10.436, -4.428], [2.087, 6.262, -4.428], [-2.087, 6.262, -4.428], [-6.262, 14.611, -4.428], [-10.436, 14.611, -4.428], [-6.262, 8.349, -2.952], [-6.262, 12.524, -2.952], [-2.087, 4.174, -2.952], [-2.087, 8.349, -2.952], [-10.436, 12.524, -2.952], [2.087, 4.174, -2.952], [0.0, 8.349, -1.476], [-4.174, 8.349, -1.476], [4.174, 4.174, -1.476], [0.0, 4.174, -1.476], [-4.174, 12.524, -1.476], [-8.349, 12.524, -1.476], [-4.174, 6.262, 0.0], [-4.174, 10.436, 0.0], [0.0, 2.087, 0.0], [0.0, 6.262, 0.0], [-8.349, 10.436, 0.0], [-8.349, 14.611, 0.0], [2.087, 6.262, 1.476], [-2.087, 6.262, 1.476], [-6.262, 14.611, 1.476], [-10.436, 14.611, 1.476], [-2.087, 10.436, 1.476], [-6.262, 10.436, 1.476], [-2.087, 4.174, 2.952], [-2.087, 8.349, 2.952], [-10.436, 12.524, 2.952], [2.087, 4.174, 2.952], [-6.262, 8.349, 2.952], [-6.262, 12.524, 2.952], [4.174, 4.174, 4.428], [0.0, 4.174, 4.428], [-4.174, 12.524, 4.428], [-8.349, 12.524, 4.428], [0.0, 8.349, 4.428], [-4.174, 8.349, 4.428], [-0.013, 2.086, 5.889], [-0.013, 6.261, 5.919], [-8.323, 10.436, 5.907], [-8.34, 14.605, 5.901], [-4.168, 6.272, 5.934], [-4.186, 10.434, 5.934], [-6.239, 14.61, 7.34], [-10.45, 14.59, 7.324], [-2.091, 10.451, 7.396], [-6.27, 10.419, 7.422], [2.086, 6.297, 7.365], [-2.083, 6.266, 7.428], [2.085, 4.156, 8.787], [-2.039, 8.382, 8.902], [-10.46, 12.512, 8.821], [-2.061, 4.153, 8.909], [-6.286, 12.558, 8.871], [-6.344, 8.344, 8.946], [-4.17, 8.346, 10.286], [-8.406, 16.644, 10.256], [-8.386, 12.672, 10.285], [0.078, 4.161, 10.33], [0.034, 8.276, 10.431], [-4.291, 12.604, 10.443], [-3.86, 6.296, 11.849], [-4.463, 10.41, 11.929], [0.277, 1.969, 11.816], [0.152, 6.146, 11.938], [-8.628, 10.671, 11.929], [-8.469, 14.627, 12.046], [-6.204, 6.275, 12.682], [-1.829, 2.765, 12.835], [-10.766, 12.064, 12.808], [-6.71, 9.639, 13.17], [-4.012, 8.36, 13.565], [-1.748, 6.264, 13.58], [2.02, 2.905, 13.48], [-7.459, 12.689, 13.54], [-0.039, 1.125, 14.507], [-9.278, 10.508, 14.612], [-3.197, 4.223, 14.737], [-6.153, 7.644, 14.914], [-4.716, 11.8, 15.007], [-1.723, 8.9, 15.367], [1.327, 5.652, 15.238], [-7.957, 15.164, 15.244], [-0.756, 3.585, 15.868], [-10.044, 12.989, 15.855], [-3.8, 6.687, 16.171], [-7.002, 9.868, 16.234], [1.965, 3.136, 16.333], [-1.108, 6.285, 16.511], [-4.272, 9.402, 16.578], [-7.344, 12.582, 16.315], [-0.306, 0.852, 17.184], [-3.442, 3.929, 17.36], [-6.627, 7.049, 17.441], [-9.757, 10.251, 17.247], [0.832, 5.041, 18.144], [-2.27, 8.236, 18.253], [-5.417, 11.471, 18.13], [-8.605, 14.502, 18.099], [-1.434, 2.791, 18.79], [-4.557, 5.96, 18.858], [-7.751, 9.127, 18.856], [-10.869, 12.228, 18.761], [1.25, 2.372, 19.424], [-1.843, 5.514, 19.439], [-5.011, 8.726, 19.384], [-8.151, 11.824, 19.36], [3.337, 4.473, 20.261], [0.239, 7.616, 20.348], [-2.906, 10.795, 20.385], [-6.069, 13.914, 20.299], [0.654, 4.911, 20.898], [-2.463, 8.071, 20.94], [-5.644, 11.212, 20.861], [-8.77, 14.304, 20.865], [-1.2, 3.016, 21.533], [-4.341, 6.204, 21.537], [-7.534, 9.347, 21.55], [-10.665, 12.424, 21.536], [1.784, 2.909, 22.455], [-1.33, 6.073, 22.481], [-4.504, 9.216, 22.391], [-7.632, 12.324, 22.438], [-0.088, 1.05, 23.234], [-3.205, 4.213, 23.075], [-6.331, 7.364, 23.11], [-9.494, 10.448, 23.208], [1.39, 5.689, 23.651], [-1.746, 8.828, 23.651], [-4.868, 11.93, 23.704], [-8.006, 15.038, 23.728], [-0.701, 3.616, 24.546], [-3.81, 6.795, 24.514], [-6.931, 9.846, 24.498], [-10.095, 12.959, 24.518], [2.126, 3.248, 25.077], [-1.156, 6.348, 25.223], [-4.174, 9.516, 25.043], [-7.332, 12.57, 25.097]]}, "structure_relaxed_in_r2scan": {"lattice_angstrom": [[4.174, 4.174, 0.0], [-12.523, 12.523, 0.0], [-0.249, -0.171, 42.396]], "species": ["Mg", "Mg", "Mg", "Mg", "Mg", "Mg", "Mg", "Mg", "Au", "Au", "Au", "Au", "P", "P", "Mg", "Mg", "Mg", "Mg", "Mg", "Mg", "Mg", "P", "P", "P", "P", "P", "P", "In", "In", "In", "In", "In", "In", "P", "P", "P", "P", "P", "P", "In", "In", "In", "In", "In", "In", "P", "P", "P", "P", "P", "P", "In", "In", "In", "In", "In", "In", "P", "P", "P", "P", "P", "P", "In", "In", "In", "In", "In", "In", "P", "P", "P", "P", "P", "P", "In", "In", "In", "In", "In", "In", "P", "P", "P", "P", "P", "P", "In", "In", "In", "In", "In", "In", "P", "P", "P", "P", "P", "P", "In", "In", "In", "In", "In", "In", "P", "P", "P", "P", "P", "P", "In", "In", "In", "In", "In", "In", "P", "P", "P", "P", "P", "P", "Mg", "Mg", "Mg", "Mg", "Mg", "Mg", "Mg", "Mg", "Au", "Au", "Au", "Au", "Mg", "Mg", "Mg", "Mg", "Mg", "Mg", "Mg", "Mg", "Au", "Au", "Au", "Au", "Mg", "Mg", "Mg", "Mg", "Mg", "Mg", "Mg", "Mg", "Au", "Au", "Au", "Au", "Mg", "Mg", "Mg", "Mg", "Mg", "Mg", "Mg", "Mg", "Au", "Au", "Au", "Au", "Mg", "Mg", "Mg", "Mg", "Mg", "Mg", "Mg", "Mg", "Au", "Au", "Au", "Au", "Mg", "Mg", "Mg", "Mg", "Mg", "Mg", "Mg", "Mg", "Au", "Au", "Au", "Au"], "cartesian_positions_angstrom": [[-3.365, 4.316, -16.512], [-6.17, 7.297, -16.431], [-9.302, 10.365, -16.286], [-0.028, 1.24, -16.193], [1.095, 5.517, -15.696], [-2.27, 8.592, -15.496], [-8.405, 14.528, -15.49], [-5.06, 11.068, -15.38], [-1.309, 3.488, -15.142], [-10.356, 12.542, -15.106], [-7.094, 9.248, -15.04], [-4.175, 6.32, -14.91], [2.596, 3.824, -14.704], [-6.525, 13.011, -14.698], [-1.542, 6.017, -14.17], [-4.972, 8.38, -13.267], [-3.681, 4.066, -13.284], [0.564, 3.926, -13.067], [-8.404, 12.536, -12.993], [-12.264, 12.487, -12.948], [-4.626, 12.763, -12.916], [-4.193, 6.246, -12.07], [-4.261, 10.449, -12.054], [-0.016, 6.172, -12.0], [-8.33, 14.597, -11.649], [0.065, 2.027, -11.671], [-8.366, 10.541, -11.606], [-2.152, 10.386, -10.543], [-2.126, 6.296, -10.482], [-2.072, 2.082, -10.349], [-6.203, 10.448, -10.319], [-6.287, 14.613, -10.174], [-10.391, 14.608, -10.194], [-2.103, 8.355, -8.963], [-2.139, 4.222, -8.937], [-6.237, 8.274, -8.946], [2.049, 4.223, -8.797], [-6.217, 12.483, -8.768], [-10.434, 12.53, -8.714], [-4.102, 12.488, -7.382], [-8.316, 12.497, -7.325], [-0.032, 8.368, -7.436], [-4.174, 8.316, -7.44], [4.145, 4.209, -7.33], [-0.068, 4.21, -7.399], [-8.335, 10.395, -5.88], [-8.351, 14.616, -5.881], [-4.175, 6.256, -5.916], [-4.164, 10.392, -5.913], [-0.013, 2.136, -5.886], [-0.015, 6.295, -5.916], [-6.262, 6.262, -4.428], [-6.262, 10.436, -4.428], [2.087, 6.262, -4.428], [-2.087, 6.262, -4.428], [-6.262, 14.611, -4.428], [-10.436, 14.611, -4.428], [-6.262, 8.349, -2.952], [-6.262, 12.524, -2.952], [-2.087, 4.174, -2.952], [-2.087, 8.349, -2.952], [-10.436, 12.524, -2.952], [2.087, 4.174, -2.952], [0.0, 8.349, -1.476], [-4.174, 8.349, -1.476], [4.174, 4.174, -1.476], [0.0, 4.174, -1.476], [-4.174, 12.524, -1.476], [-8.349, 12.524, -1.476], [-4.174, 6.262, 0.0], [-4.174, 10.436, 0.0], [0.0, 2.087, 0.0], [0.0, 6.262, 0.0], [-8.349, 10.436, 0.0], [-8.349, 14.611, 0.0], [2.087, 6.262, 1.476], [-2.087, 6.262, 1.476], [-6.262, 14.611, 1.476], [-10.436, 14.611, 1.476], [-2.087, 10.436, 1.476], [-6.262, 10.436, 1.476], [-2.087, 4.174, 2.952], [-2.087, 8.349, 2.952], [-10.436, 12.524, 2.952], [2.087, 4.174, 2.952], [-6.262, 8.349, 2.952], [-6.262, 12.524, 2.952], [4.174, 4.174, 4.428], [0.0, 4.174, 4.428], [-4.174, 12.524, 4.428], [-8.349, 12.524, 4.428], [0.0, 8.349, 4.428], [-4.174, 8.349, 4.428], [-0.011, 2.085, 5.889], [-0.011, 6.261, 5.917], [-8.33, 10.437, 5.904], [-8.342, 14.605, 5.901], [-4.164, 6.272, 5.929], [-4.191, 10.434, 5.927], [-6.243, 14.614, 7.347], [-10.449, 14.58, 7.332], [-2.092, 10.458, 7.383], [-6.273, 10.419, 7.417], [2.088, 6.288, 7.365], [-2.081, 6.259, 7.429], [2.082, 4.149, 8.782], [-2.032, 8.388, 8.87], [-10.461, 12.512, 8.833], [-2.057, 4.146, 8.899], [-6.282, 12.551, 8.857], [-6.358, 8.346, 8.926], [-4.171, 8.343, 10.24], [-8.417, 16.638, 10.265], [-8.371, 12.667, 10.286], [0.079, 4.158, 10.338], [0.033, 8.278, 10.413], [-4.296, 12.595, 10.45], [-3.875, 6.304, 11.791], [-4.45, 10.393, 11.899], [0.282, 1.954, 11.84], [0.143, 6.163, 11.902], [-8.63, 10.658, 11.928], [-8.461, 14.617, 12.038], [-6.206, 6.322, 12.675], [-1.846, 2.73, 12.846], [-10.761, 12.07, 12.782], [-6.676, 9.668, 13.15], [-4.011, 8.346, 13.521], [-1.768, 6.228, 13.526], [2.039, 2.914, 13.467], [-7.445, 12.683, 13.542], [-0.038, 1.128, 14.487], [-9.274, 10.508, 14.581], [-3.158, 4.228, 14.767], [-6.121, 7.68, 14.904], [-4.678, 11.792, 14.98], [-1.697, 8.909, 15.359], [1.313, 5.641, 15.237], [-7.963, 15.162, 15.223], [-0.755, 3.575, 15.918], [-10.046, 12.992, 15.851], [-3.797, 6.697, 16.18], [-6.988, 9.88, 16.228], [1.97, 3.141, 16.357], [-1.105, 6.299, 16.524], [-4.267, 9.394, 16.61], [-7.334, 12.59, 16.328], [-0.321, 0.835, 17.198], [-3.462, 3.942, 17.411], [-6.614, 7.064, 17.449], [-9.747, 10.242, 17.252], [0.825, 5.062, 18.147], [-2.27, 8.244, 18.263], [-5.404, 11.468, 18.145], [-8.607, 14.501, 18.098], [-1.42, 2.797, 18.76], [-4.553, 5.972, 18.892], [-7.738, 9.158, 18.835], [-10.861, 12.235, 18.71], [1.25, 2.386, 19.392], [-1.831, 5.525, 19.425], [-5.002, 8.739, 19.392], [-8.143, 11.831, 19.354], [3.337, 4.493, 20.283], [0.24, 7.631, 20.376], [-2.897, 10.806, 20.399], [-6.056, 13.912, 20.313], [0.654, 4.932, 20.915], [-2.452, 8.09, 20.982], [-5.626, 11.217, 20.903], [-8.77, 14.307, 20.876], [-1.221, 3.03, 21.544], [-4.343, 6.203, 21.582], [-7.526, 9.332, 21.566], [-10.67, 12.416, 21.531], [1.772, 2.916, 22.438], [-1.331, 6.073, 22.469], [-4.506, 9.212, 22.399], [-7.63, 12.324, 22.431], [-0.088, 1.057, 23.23], [-3.206, 4.225, 23.15], [-6.336, 7.358, 23.156], [-9.483, 10.466, 23.231], [1.387, 5.685, 23.672], [-1.75, 8.82, 23.695], [-4.88, 11.936, 23.72], [-8.013, 15.04, 23.757], [-0.723, 3.613, 24.591], [-3.825, 6.81, 24.568], [-6.926, 9.832, 24.538], [-10.124, 12.964, 24.552], [2.12, 3.243, 25.074], [-1.178, 6.369, 25.216], [-4.152, 9.544, 25.052], [-7.341, 12.558, 25.107]]}}], "notes_on_the_results": {"notes": ["in cells 1, 2, 3 and 4 the two interfaces together are rich in the semiconductor's anions, as the search could choose among a face's endings and add atoms; a real contact with fewer to draw on could have another barrier", "at electron barriers under 0.09 eV the Fermi level is inside r²SCAN's own conduction band, whose electrons may hold the barrier up", "in 1 of its 4 cells the two crystals have mixed, so the interface isn't abrupt: the barrier there is that of the mixed layer found, and not of the contact's own crystal and face, and the interface energy includes the heat of that reaction, as far as this thin cell and short search let it go", "the search could add or remove atoms at the chemical potentials given, as if from a reservoir, and the interface energy includes what that gained; had the two crystals been their only source, with pure elements left over, the same cells would give 0.73 J/m², or less if those elements reacted in turn"]}, "run_times": ["structure search with the learned potential PET-MAD, 4 runs (124 to 195 atoms): 718 to 1,273 s each on 16 vCPUs (AMD EPYC).", "r²SCAN relaxation in our DFT code, 4 runs (124 to 195 atoms): 82 to 492 s each on 16 vCPUs (AMD EPYC, Intel Xeon).", "r²SCAN single point in our DFT code (124 atoms): 668 s on 16 vCPUs (Intel Xeon).", "r²SCAN single point in our DFT code, 3 runs (172 to 195 atoms): 232 to 343 s each on 16 vCPUs (Intel Xeon)."]}